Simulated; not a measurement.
{"formula": "PuMg3Rh4", "space_group": "P4/mmm", "property": "relaxed structure and formation energy", "method": {"name": "r²SCAN", "program": "dft", "known_error": "On compounds of Pa to Cm in our tests, with or without rVV10, it missed over 50 measured formation enthalpies by 0.07 to 0.08 eV per atom and 147 volumes by 2.2% on average."}, "notes": ["A learned potential took the relaxation's first steps, and DFT finished it. No distortion of lower symmetry was looked for, except any that an order of spins or orbitals brings, so the crystal may be unstable against one.", "The values with spin–orbit coupling rest on a further run, with no atom moved and the spins started along c. All the others leave it out. With Pa to Cm we haven't tested the coupling's effect on the formation energy against measurement, and it can differ much between functionals and between programs.", "The hull is built from a list of measured and predicted phases of these elements, in the same method. Most of those were relaxed by a learned potential and then loosely by DFT, which in a few left the potential's cell as it was.", "In our tests the cohesive energies of 22 transition metals missed by 0.4 eV per atom on average, and a compound carries its elements' errors in proportion.", "In our tests the cohesive energies of Th to Cm missed by up to 1 eV per atom.", "The density takes Pu's mass number as 244.", "The states at the Fermi level are averaged over about 0.1 eV.", "A label such as Mg1 counts that element's sites, in the structure's order.", "A partly filled 5f shell has several states in r²SCAN, and a calculation can end in one that is up to 0.1 eV per atom above the lowest, with another gap and another ranking of the magnetic orders. In our tests, r²SCAN's volumes for metals with moments on plutonium ran from 6% too small to 10% too large.", "The moments on plutonium are the spins alone, without the orbital moment, which opposes the spin and is usually as large or larger. The real moments on plutonium, and their order, may be quite different, and in many such metals they vanish. With five 5f electrons plutonium's real moment is about 1 μB at most, and with six it is zero, so a larger spin here doesn't mean a larger real moment.", "Plutonium has no stable isotope, so this crystal is radioactive.", "DFT can miss strong correlation in the 5f bands of plutonium, so the real states at the Fermi level may be quite different.", "r²SCAN can give a metal moments that are too large, or that the real one lacks, and can choose the wrong order."], "caution": "Some of these results are doubtful; see the notes after them.", "values": {"formation_energy_eV_per_atom": -0.578, "energy_above_hull_meV_per_atom": 11, "cohesive_energy_eV_per_atom": 4.34, "band_gap_eV": 0.0, "states_at_fermi_level_per_eV_per_atom": 0.46, "unenhanced_sommerfeld_coefficient_mJ_per_K2_per_mol_of_atoms": 1.07, "density_g_per_cm3": 9.41, "volume_Å3_per_atom": 16.07, "magnetic_order": "ferromagnetic", "kind_of_order_is_decided_in_this_method": false, "net_moment_μB_per_formula_unit": 4.09, "formation_energy_with_spin_orbit_eV_per_atom": -0.606, "band_gap_with_spin_orbit_eV": 0.0, "states_at_fermi_level_with_spin_orbit_per_eV_per_atom": 0.45, "dimensions_of_bonding": 3, "is_polar": false, "nearest_neighbours_Å": {"Mg–Rh": 2.74, "Pu–Rh": 2.77}, "neighbours": {"Pu": "8 Rh at 2.77 Å and 6 Mg (4 at 3.17 and 2 at 3.19 Å)", "Mg1": "8 Rh at 2.74 Å, 4 Mg at 3.17 Å and 2 Pu at 3.19 Å", "Mg2": "8 Rh at 2.77 Å, 4 Pu at 3.17 Å and 2 Mg at 3.19 Å", "Mg3": "8 Rh at 2.74 Å and 6 Mg (4 at 3.17 and 2 at 3.19 Å)", "Rh": "6 Mg (4 at 2.74 and 2 at 2.77 Å), 2 Pu at 2.77 Å and 6 Rh (1 at 3.13, 4 at 3.17 and 1 at 3.26 Å)"}, "lowest_mixture_of_other_formulas": [{"formula": "PuMg5Rh6", "space_group": "Cmmm", "share_of_atoms": 0.5, "formation_energy_eV_per_atom": -0.569, "structure_is_from": "Alexandria"}, {"formula": "PuMg2Rh3", "space_group": "P-3m1", "share_of_atoms": 0.5, "formation_energy_eV_per_atom": -0.605, "structure_is_by_analogy": true}], "energy_above_that_mixture_meV_per_atom": 9}, "structure": {"cell": {"a": 4.487, "c": 6.386}, "sites": [["Pu", "1a", 0, 0, 0], ["Mg", "1b", 0, 0, 0.5], ["Mg", "1c", 0.5, 0.5, 0], ["Mg", "1d", 0.5, 0.5, 0.5], ["Rh", "4i", 0, 0.5, 0.255]], "relaxed_in": "r²SCAN", "before_relaxation": {"source": "a calculated one from the Alexandria database", "space_group": "P4/mmm", "cell": {"a": 4.508, "c": 6.445}, "sites": [["Pu", "1a", 0, 0, 0], ["Mg", "1b", 0, 0, 0.5], ["Mg", "1c", 0.5, 0.5, 0], ["Mg", "1d", 0.5, 0.5, 0.5], ["Rh", "4i", 0, 0.5, 0.2527]]}}, "notes_on_the_results": {"notes": ["The formation energy is relative to distorted δ-Pu (not its usual form, antiferromagnetic in r²SCAN, unlike the real metal), hcp Mg and fcc Rh.", "The crystal lies 11 meV per atom above another structure of this formula, one built by analogy with a form of Mg₃Rh₄Bi, in space group R-3m. That structure has a formation energy of −0.589 eV per atom and 16.1 Å³ per atom, and is listed with 8 atoms in its primitive cell. On its own mesh of k-points, that structure's gap is zero in r²SCAN.", "The magnetic order is undecided, since the lowest states are too close to rank with confidence."]}, "run_times": {"relaxation_and_ground_state": ["The learned potential PET-OMat, first guess at the structure, which DFT may not use (8 atoms): 8 s on 4 vCPUs (AMD EPYC).", "r²SCAN single point, 6 runs (spin-polarised): from 38 s (8 atoms, 64 k-points) to 2.5 min (16 atoms, 128 k-points, light settings) on 4 vCPUs, summing to 7.9 min.", "r²SCAN single point, 4 runs (spin-polarised): from 25 s (16 atoms, 128 k-points, light settings) to 1.8 min (32 atoms, 64 k-points, light settings) on 16 vCPUs (Intel Xeon), summing to 4.5 min.", "r²SCAN relaxation (8 atoms, 294 k-points, spin-polarised, 4 steps): 44 s on 16 vCPUs (AMD EPYC).", "r²SCAN single point with band energies (8 atoms, 640 k-points, bands at 186 k-points, spin-polarised): 33 s on 16 vCPUs (AMD EPYC).", "r²SCAN single point with density of states (8 atoms, 245 k-points, 1,960-point k-mesh for the density of states, spin-polarised): 35 s on 16 vCPUs (Intel Xeon).", "r²SCAN+SOC single point with density of states (8 atoms, 245 k-points, 1,960-point k-mesh for the density of states): 69 s on 16 vCPUs (AMD EPYC).", "Together these used 2.6 vCPU-hours."]}}